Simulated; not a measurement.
{"formula": "SrCaCdBr6", "space_group": "P-31c", "property": "Bader charges", "method": {"name": "r²SCAN+rVV10, with Bader's analysis of the density", "program": "our DFT code", "known_error": "In our tests on over 100 crystals, our DFT code's and VASP's mean charges of an element differed by 0.01 e in the median, and by about 0.3 e at most, in perchlorates, where our DFT code's match a calculation with all the electrons."}, "notes": ["A Bader charge is not an oxidation state: in a salt it's usually smaller, and in an alloy it also counts how the atoms share the space.", "Our own script averages the atoms' charges, and gives any maximum of the density on a bond between two like atoms of a non-metal or metalloid to those atoms.", "The remaining notes are on the crystal's structure and ground state.", "The gap of a halide in r²SCAN+rVV10 is typically 25 to 35% too narrow, by our tests."], "structure": {"cell": {"a": 7.183, "c": 13.148}, "sites": [["Sr", "2b", 0, 0, 0], ["Ca", "2c", "1/3", "2/3", 0.25], ["Cd", "2d", "2/3", "1/3", 0.25], ["Br", "12i", 0.0108, 0.3589, 0.628]], "relaxed_in": "r²SCAN+rVV10", "starting_structure": "a calculated one from the Alexandria database"}, "values": {"mean_charges_e": {"Sr": 1.61, "Ca": 1.57, "Cd": 1.11, "Br": -0.72}, "mean_basin_volumes_Å3": {"Sr": 19.9, "Ca": 13.6, "Cd": 16.9, "Br": 40.2}}, "ground_state": {"method": "r²SCAN+rVV10", "program": "our DFT code", "energy_above_hull_meV_per_atom": 34, "magnetic_order": "none"}, "run_times": {"this_property": ["Our DFT code, r²SCAN+rVV10 single point with Bader charges (18 atoms, 75 k-points): 15 s on 16 vCPUs (Intel Xeon)."]}}